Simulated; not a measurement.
{"material": "amorphous SiO₂/largely crystalline HfO₂ with an oxide layer of 75% La and 25% Hg", "family": "dipole layers between amorphous silica and largely crystalline hafnia", "design": {"dopant": "La", "codopant": "Hg", "share": 25}, "added_cations_1e14_per_cm2": {"Hg": 1.81, "La": 5.44}, "method": "Learned potentials made this structure. NEP89 quenched the two films, and PET-MAD relaxed them, and then, with every mass set to 25 u, melted the middle of the stack at 5000 K, held it at 3200 K for 4.5 ps, cooled it to 1400 K in 9 ps and then to 100 K, and relaxed it. r²SCAN at 500 eV (PAW, Γ point, dipole correction) then relaxed it for up to 12 steps, towards 0.12 eV/Å. Atoms tagged 0 stayed where the potentials put them, and those tagged 2 moved as one body. The undoped stacks' and crystalline oxides' values were calculated beforehand in the DFT code, with the same PAW files. A threshold shift is the vacuum step of a blank, which is the same stack with a layer of HfO₂, less this stack's.", "check_against_measurements": "This method missed its check: for six elements, differences between mean shifts were 0.32 V off, where 0.25 was allowed and predicting no change gives 0.44. That supports a large change's direction, and not its size. The other quantities are unchecked. No measured shift was compared for Hg.", "limits": "There is no silicon channel, gate metal or fixed charge, and the layer was put at the interface by hand. The potentials have no explicit long-range electrostatics. PET-MAD's energies favour large dipoles more than r²SCAN's do, so it probably exaggerates differences between layers. The slab's free faces can set its gap. The melt's height is fixed by an assumed volume for each oxide, which the added thickness mostly repeats.", "note": "This is one small glass. Its step scatters from glass to glass by 0.6 to 1.2 V, depending on the layer, so only the mean of many is a prediction. A state's shares are as the DFT code divides it among the atoms, and another division would give other shares.", "zero_of_the_shifts": "The blank only adds HfO₂ to HfO₂, which should shift nothing, yet its vacuum step lies 0.26 ± 0.05 V from that of the stack with no layer, for an unknown cause. So the zero of these shifts is unsure by about that much, and those from the blank were mostly more negative than the measured ones.", "threshold_shift_of_all_cells_V": {"mean": -0.756, "standard_error": 0.068, "cells": 102, "mean_from_the_stack_with_no_layer": -0.483}, "r2SCAN": {"vacuum_step_hafnia_less_silica_eV": -0.882, "slab_gap_eV": 2.104, "highest_filled_state_shares": {"O": 0.94, "Si": 0.0, "Hf": 0.06, "La": 0.0, "Hg": 0.0}, "lowest_empty_state_shares": {"O": 0.48, "Si": 0.03, "Hf": 0.0, "La": 0.02, "Hg": 0.46}, "threshold_shift_V": -0.638, "largest_force_left_eV_per_angstrom": 1.746, "dopants": {"Hg": {"effective_coordination_number": 2.01, "oxygen_bond_angstrom": 2.05, "share_of_its_oxygens_on_Si": 1.0, "share_of_its_oxygens_on_Hf": 0.0}, "La": {"effective_coordination_number": 5.38, "oxygen_bond_angstrom": 2.415, "share_of_its_oxygens_on_Si": 0.68, "share_of_its_oxygens_on_Hf": 0.44}}, "Si_O_Si_bridges": 38, "oxygens_on_one_Si": 20, "O_O_bonds": 0}, "structure_from_the_learned_potentials": {"cell_angstrom": [10.5, 10.5, 30.0], "elements": "O Si O Si O O O Si O O Si Si O O Si Si O Si O Si O O O O O O Si O O Si Si O Si O O O O O O O O O Si O Si Si Si Si O O O O O O O O Si Si O O O O Si Si O O Si O O O O Si O O Hf O Hf O O O O O O O Hf Hf O Hf O O O O O O O O O O O Hf O Hf O O O Hf Hf O Hf O Hf O O O O Hf O O O O O Hf Hf Hf O Hf O Hf O O O O O Hf Hf O Hf Hf Hf O Hf O Hf O La Hg O O O La O O O La O La O Hg O O La La O", "tags": "1001101011100111000101100011100111001000000110010111100010001011001111101211211111111112221221112222222121112221222121212221111122212112222111221111111111111111111", "positions_angstrom": [[6.764, 10.334, 11.217], [8.084, 5.656, 6.884], [2.458, 1.23, 8.08], [0.324, 1.158, 17.208], [4.1, 6.102, 10.214], [4.621, 7.228, 5.789], [2.45, 2.858, 10.141], [8.967, 0.831, 7.468], [3.985, 6.15, 12.896], [6.096, 7.956, 10.675], [3.256, 2.517, 11.497], [7.81, 8.662, 7.086], [7.625, 8.585, 8.719], [8.419, 6.692, 10.935], [4.546, 5.376, 11.609], [6.634, 9.263, 9.893], [8.011, 5.58, 8.512], [2.859, 3.557, 6.051], [8.404, 7.239, 6.557], [6.954, 6.882, 11.554], [5.014, 1.647, 7.527], [6.178, 5.48, 11.621], [9.233, 1.023, 16.918], [6.356, 9.006, 6.454], [0.539, 3.223, 8.249], [4.599, 8.04, 8.252], [5.909, 1.242, 11.486], [9.361, 4.314, 10.438], [5.09, 1.154, 15.14], [5.016, 5.669, 6.203], [3.93, 6.607, 8.679], [9.424, 9.468, 10.988], [1.233, 7.379, 9.553], [4.148, 3.824, 11.71], [9.648, 1.973, 6.52], [4.716, 5.544, 7.781], [5.068, 3.708, 14.392], [10.43, 6.488, 9.236], [6.643, 5.344, 6.119], [5.637, 10.237, 9.042], [2.336, 6.854, 8.436], [2.965, 3.714, 7.663], [6.07, 1.26, 8.674], [6.415, 1.872, 12.884], [1.311, 7.247, 15.357], [10.417, 3.417, 6.73], [4.815, 8.59, 6.723], [1.177, 0.872, 12.55], [9.85, 0.458, 8.763], [1.028, 0.506, 10.947], [10.243, 0.913, 13.257], [2.072, 2.277, 12.594], [1.664, 7.192, 11.075], [3.967, 4.629, 5.456], [7.546, 1.38, 8.027], [0.984, 8.976, 9.328], [6.207, 8.31, 14.213], [3.644, 0.997, 6.938], [3.87, 9.921, 6.508], [9.304, 4.615, 6.499], [4.246, 1.206, 11.544], [1.226, 3.705, 5.748], [9.085, 5.74, 9.759], [5.929, 2.369, 14.427], [8.76, 9.914, 6.681], [3.258, 1.998, 5.692], [0.014, 10.1, 9.995], [0.329, 7.917, 14.248], [6.114, 2.084, 10.078], [2.097, 10.3, 13.353], [3.31, 2.38, 18.78], [2.073, 2.758, 8.615], [10.496, 10.088, 19.561], [3.219, 9.088, 22.722], [6.744, 1.217, 20.333], [8.065, 7.835, 20.847], [1.466, 7.974, 23.008], [8.485, 5.698, 16.31], [1.759, 7.881, 20.831], [1.168, 2.28, 16.301], [2.853, 10.094, 19.477], [7.91, 5.694, 18.919], [5.007, 2.565, 20.817], [6.0, 7.497, 18.678], [3.34, 1.276, 20.449], [3.148, 6.502, 20.395], [4.752, 9.795, 17.221], [10.217, 0.061, 24.11], [8.466, 4.159, 24.536], [4.965, 4.158, 24.544], [10.243, 7.617, 19.273], [8.468, 1.353, 24.485], [1.469, 9.413, 24.534], [0.328, 2.057, 18.625], [8.335, 8.104, 17.544], [4.926, 7.727, 20.891], [10.216, 9.088, 22.721], [8.465, 9.41, 24.536], [4.966, 6.601, 24.487], [3.218, 5.308, 24.112], [10.214, 1.311, 22.526], [3.219, 0.058, 24.113], [1.464, 6.602, 24.479], [8.474, 2.594, 20.776], [1.463, 1.354, 24.483], [10.091, 1.38, 20.468], [9.764, 6.471, 17.742], [1.613, 5.667, 15.168], [6.717, 0.059, 24.113], [3.219, 3.839, 22.722], [8.465, 2.723, 23.01], [6.898, 10.099, 18.885], [6.713, 3.84, 22.723], [3.218, 1.312, 22.53], [4.967, 9.409, 24.54], [1.71, 3.723, 18.317], [6.711, 6.562, 22.531], [4.98, 5.207, 20.015], [6.714, 9.09, 22.72], [1.482, 2.161, 20.932], [10.216, 6.561, 22.526], [8.465, 7.974, 23.01], [6.715, 5.308, 24.114], [4.773, 9.123, 19.1], [2.081, 4.943, 19.796], [1.429, 8.746, 18.84], [6.482, 2.373, 18.556], [6.879, 6.635, 17.07], [1.469, 4.16, 24.536], [3.218, 6.562, 22.529], [4.97, 1.352, 24.489], [5.956, 4.806, 17.224], [8.468, 6.6, 24.48], [4.891, 3.731, 18.673], [6.623, 6.464, 20.326], [10.218, 3.837, 22.721], [4.967, 7.972, 23.011], [1.468, 2.723, 23.009], [10.218, 5.308, 24.109], [3.349, 4.419, 17.384], [8.693, 9.052, 19.441], [0.831, 7.513, 16.937], [4.966, 2.721, 23.013], [6.715, 1.314, 22.529], [6.892, 0.257, 16.582], [9.879, 4.076, 12.389], [5.886, 7.184, 15.382], [4.87, 9.005, 13.71], [10.465, 4.608, 17.802], [2.859, 8.201, 12.656], [8.43, 0.117, 20.754], [1.239, 10.301, 17.197], [2.776, 7.971, 15.172], [8.219, 3.526, 17.276], [3.22, 7.656, 18.702], [9.247, 9.3, 13.238], [7.253, 2.459, 15.397], [0.309, 3.398, 14.662], [5.054, 0.062, 20.538], [7.133, 7.568, 13.023], [3.991, 5.428, 15.314], [3.227, 10.337, 15.562], [7.335, 9.348, 14.763]]}, "structure_after_r2SCAN": {"cell_angstrom": [10.5, 10.5, 30.0], "elements": "O Si O Si O O O Si O O Si Si O O Si Si O Si O Si O O O O O O Si O O Si Si O Si O O O O O O O O O Si O Si Si Si Si O O O O O O O O Si Si O O O O Si Si O O Si O O O O Si O O Hf O Hf O O O O O O O Hf Hf O Hf O O O O O O O O O O O Hf O Hf O O O Hf Hf O Hf O Hf O O O O Hf O O O O O Hf Hf Hf O Hf O Hf O O O O O Hf Hf O Hf Hf Hf O Hf O Hf O La Hg O O O La O O O La O La O Hg O O La La O", "tags": "1001101011100111000101100011100111001000000110010111100010001011001111101211211111111112221221112222222121112221222121212221111122212112222111221111111111111111111", "positions_angstrom": [[6.862, 10.368, 11.159], [8.084, 5.656, 6.884], [2.458, 1.23, 8.08], [0.319, 0.845, 16.689], [4.131, 6.163, 10.22], [4.621, 7.228, 5.789], [2.461, 2.893, 10.142], [8.967, 0.831, 7.468], [4.153, 6.18, 12.82], [6.089, 7.986, 10.671], [3.407, 2.507, 11.398], [7.81, 8.662, 7.086], [7.625, 8.585, 8.719], [8.477, 6.75, 10.872], [4.676, 5.368, 11.546], [6.657, 9.277, 9.874], [8.011, 5.58, 8.512], [2.859, 3.557, 6.051], [8.404, 7.239, 6.557], [7.021, 6.903, 11.489], [5.014, 1.647, 7.527], [6.298, 5.469, 11.491], [9.295, 0.652, 16.247], [6.356, 9.006, 6.454], [0.539, 3.223, 8.249], [4.599, 8.04, 8.252], [6.022, 1.279, 11.412], [9.288, 4.269, 10.368], [5.033, 1.375, 14.864], [5.016, 5.669, 6.203], [3.93, 6.607, 8.679], [9.59, 9.594, 11.135], [1.227, 7.37, 9.538], [4.291, 3.812, 11.569], [9.648, 1.973, 6.52], [4.716, 5.544, 7.781], [5.202, 3.948, 14.143], [10.43, 6.488, 9.236], [6.643, 5.344, 6.119], [5.637, 10.237, 9.042], [2.336, 6.854, 8.436], [2.965, 3.714, 7.663], [6.07, 1.26, 8.674], [6.522, 2.014, 12.741], [1.202, 7.149, 14.891], [10.417, 3.417, 6.73], [4.815, 8.59, 6.723], [1.226, 0.99, 12.367], [9.85, 0.458, 8.763], [1.033, 0.76, 10.76], [10.364, 1.6, 13.089], [2.341, 2.194, 12.602], [1.722, 7.175, 11.034], [3.967, 4.629, 5.456], [7.546, 1.38, 8.027], [0.984, 8.976, 9.328], [6.252, 8.322, 14.068], [3.644, 0.997, 6.938], [3.87, 9.921, 6.508], [9.304, 4.615, 6.499], [4.356, 1.159, 11.444], [1.226, 3.705, 5.748], [9.086, 5.759, 9.74], [5.98, 2.562, 14.244], [8.76, 9.914, 6.681], [3.258, 1.998, 5.692], [0.05, 10.147, 9.978], [-0.118, 7.757, 14.215], [6.18, 2.141, 10.03], [1.626, 10.101, 13.107], [3.442, 2.128, 18.287], [2.073, 2.758, 8.615], [10.609, 9.922, 19.092], [3.316, 9.011, 22.227], [6.844, 1.059, 19.894], [8.175, 7.71, 20.361], [1.563, 7.896, 22.513], [8.651, 5.4, 15.982], [1.901, 7.778, 20.34], [1.27, 1.743, 15.649], [2.958, 9.925, 19.006], [8.055, 5.474, 18.548], [5.086, 2.446, 20.319], [6.192, 7.372, 18.234], [3.472, 1.081, 19.989], [3.31, 6.366, 19.963], [4.733, 9.736, 16.794], [10.314, -0.017, 23.616], [8.563, 4.081, 24.042], [5.062, 4.08, 24.049], [10.382, 7.458, 18.873], [8.565, 1.275, 23.991], [1.566, 9.335, 24.039], [0.201, 1.849, 18.02], [8.548, 7.845, 17.11], [5.043, 7.627, 20.411], [10.313, 9.011, 22.226], [8.562, 9.333, 24.042], [5.063, 6.524, 23.992], [3.315, 5.231, 23.618], [10.311, 1.234, 22.031], [3.316, -0.02, 23.618], [1.56, 6.525, 23.984], [8.574, 2.45, 20.183], [1.56, 1.276, 23.988], [10.154, 1.186, 19.988], [9.925, 6.244, 17.422], [1.487, 5.593, 14.297], [6.814, -0.019, 23.618], [3.316, 3.761, 22.227], [8.562, 2.645, 22.516], [6.986, 9.947, 18.441], [6.81, 3.762, 22.228], [3.315, 1.234, 22.036], [5.064, 9.332, 24.045], [1.771, 3.442, 18.356], [6.808, 6.485, 22.036], [5.067, 5.101, 19.6], [6.811, 9.012, 22.226], [1.571, 2.155, 20.239], [10.313, 6.483, 22.031], [8.562, 7.896, 22.515], [6.812, 5.23, 23.62], [4.902, 8.962, 18.642], [2.132, 4.816, 19.632], [1.568, 8.561, 18.414], [6.533, 2.21, 18.128], [7.073, 6.442, 16.68], [1.566, 4.083, 24.041], [3.315, 6.484, 22.034], [5.067, 1.275, 23.994], [5.936, 4.75, 16.908], [8.565, 6.522, 23.986], [4.95, 3.592, 18.289], [6.738, 6.332, 19.902], [10.315, 3.759, 22.226], [5.064, 7.894, 22.517], [1.565, 2.645, 22.514], [10.314, 5.231, 23.615], [3.237, 4.264, 17.144], [8.806, 8.89, 18.954], [1.04, 7.097, 16.528], [5.063, 2.644, 22.518], [6.812, 1.236, 22.034], [6.79, 0.371, 16.287], [9.714, 3.199, 12.022], [5.905, 7.172, 15.189], [4.941, 9.101, 13.584], [10.722, 4.384, 17.408], [3.164, 8.208, 12.249], [8.531, -0.043, 20.287], [1.28, 10.019, 16.753], [2.618, 7.876, 14.574], [8.43, 3.345, 17.12], [3.363, 7.47, 18.219], [9.382, 9.525, 13.4], [7.296, 2.563, 15.204], [1.025, 3.609, 14.849], [5.154, -0.091, 20.081], [7.183, 7.57, 12.945], [4.065, 5.524, 15.24], [3.228, 10.436, 15.207], [7.351, 9.364, 14.628]]}, "run_times": ["melt and quench of 2 cells with the learned potential PET-MAD, 64 runs (163 atoms): 2,840 to 6,545 s each on 4 vCPUs (AMD EPYC, Intel Xeon).", "r²SCAN relaxation, 112 runs (163 atoms): 130 to 1,193 s each on 16 vCPUs (AMD EPYC, Intel Xeon).", "HSE06 single point, 4 runs (163 atoms): 837 to 1,008 s each on 16 vCPUs (Intel Xeon)."]}